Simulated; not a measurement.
{"film": "amorphous In–Zn oxide (In:Zn = 1:2)", "defect": "one added Cl", "series": "Added Cl atoms in amorphous In–Zn oxide (In:Zn = 1:2), from site to site", "method": "Plane-wave PAW DFT in our DFT code, at the one k-point (¼, ¼, ¼) and at the film's own fixed lattice. r²SCAN found the structures, with the middle of a smooth cutoff at 330 eV in the searches and then at 540 eV. HSE06, DD-PBE0 and HISS are single points at those structures, at 510 eV. DD-PBE0 has 1/ε∞ = 0.249 of exact exchange, by the film's calculated ε∞, and HISS is a double range-separated hybrid. An even number of electrons was relaxed without spin, and then tested for a lower magnetic state in r²SCAN, but not in the hybrids. \"HSE06, relaxed\" is no single point, but has each structure converged again in HSE06. At each charge DFT relaxed starting structures about the site. Where a first round of those gave a form of the wanted sort, with an even number of electrons, a learned potential proposed more. The lowest form of that sort was taken, which needn't be the lowest in the cell. Where hops were searched, it then settled, step by step, into any lower minimum that it reaches with its charge kept, either over less than 0.2 eV or, if that minimum is no hop away, by a way no higher than its lowest hop. The film wasn't annealed about it. Only the ion Cl⁻ was searched, between the film's atoms or in the place of an O that it pushes out. The first starts lay within about 3.5 Å of the chosen O, and were followed wherever they relaxed to. A formation energy has the Fermi level at the same method's conduction edge, counts Cl from ½Cl₂ at rest, and has Kumagai and Oba's correction for a charge's images. The edges are from a 2×2×2 mesh through Γ. Electrons that spread over more than a quarter of the atoms are the band's, and give no value. Atoms' charges and spins, lengths and harmonic wavenumbers are r²SCAN's, the last with all but the defect's own atoms held. A free energy adds the ideal gases, those atoms' modes and an O₂'s spin states, less the chosen O's three modes for each O of the film that those atoms include or replace, and no other change in the film's vibrations or edges. To see whether the glass itself had relaxed, each of r²SCAN's forms was undone and relaxed, which can miss a gain. A form one hop away wasn't, and may include one. It's the end of a hop that was recorded, and others may end lower. In, Ga and Zn count as bonded to O, F or N within 2.65, 2.35 and 2.5 Å, and to Cl within 0.35 more. Two anions are bonded within 2.1 Å, or 2.3 with Cl. A metal's count of O leaves out an added O₂. Its bond to O is broken or made if it passes that length by 0.15 Å on both sides. Coordinates are in Å from the middle of the defect's anions, or from the O that has most of a lone hole, as are a form's distances to the chosen site and to other forms. The film's change leaves out any atom that is added or taken out, with its bonds.", "film's_making": "The film is modelled by 7 cubic, periodic and stoichiometric cells of 156 atoms, with no surface and no hydrogen of their own. A learned potential cooled each from a melt, at 10 K/ps from 1,900 to 700 K, at no pressure. 1 more of this film's cells was dropped for beginning to crystallise. r²SCAN relaxed the cells to zero pressure, though a cube keeps a shear stress of about 1 GPa, and aged them: it put a vacancy (neutral, and +2) or a proton at each O, or a hydride beside each metal atom, relaxed, undid that and relaxed again, and kept any form that was over 0.04 eV lower with no O–O or metal–metal bond. A wider search can still find lower ones. A sputtered or ALD film isn't made so, and its structure may differ.", "known_errors": "At 30 sites of ten such defects in three compositions, r²SCAN's search was repeated with up to twice the starts and other random shakes. Of their 55 forms, 51 kept their energy within 0.05 eV. The other four differed by 0.3 to 0.5 eV (20 to 35% of r²SCAN's mean gap), two each way, so a search can miss a lower form. In cells four times as large, relaxed again in r²SCAN at the lower cutoff and with no new search, 55 formation energies moved by 0.13 eV, and 39 levels by 0.12 (root mean squares; both about 9% of that gap). Those of charged added O, of two holes and of two trapped electrons moved by up to 0.5. At the same structures, 16 r²SCAN levels differed in VASP by 0.04 eV, and 47 formation energies by 0.08 (root mean squares; 3 and 6% of that gap).", "lab_check": "No energy or level of this defect in an amorphous film was compared with a measurement, so those and their trends with composition are unchecked. In crystals, the enthalpies of making ZnCl₂, GaCl₃ and InCl₃ from their metals' oxides and Cl₂, with O₂ given off, were compared with measured ones, at 298 K and with r²SCAN's harmonic modes. HSE06's were 0.06 eV off for each Cl (a root mean square; 25% of these small enthalpies), within our bar of 0.2 eV, r²SCAN's 28%, DD-PBE0's 24% and HISS's 9%. HSE06's changes between metals were off by 12% of the measured changes, within our bar of 50%. None has dispersion, which would lower these open crystals, so errors may cancel there. HSE06's gap of amorphous InGaZnO₄ is 21% under measured ones, and DD-PBE0's and HISS's are 8 to 9% over.", "cell": {"atoms": "In24 Zn48 O84", "side_Å": 12.48, "film's_density_g/cm³": 6.17}, "site": "cell 5, site 74, an O that was chosen at random, apart from its cell's others, though its defect then led to a lower form of the cell", "cell's_gap_eV": {"r²SCAN": 1.1, "HSE06": 2.2, "DD-PBE0": 2.88, "HISS": 3.1, "HSE06, relaxed": 2.24}, "calculated_static_permittivity_in_the_correction": 14.1, "charges": [{"charge": "−1", "starting_structures": "45", "it_is": "a chloride ion", "its_anions": [{"atom": "Cl", "its_metals_(and_how_many_O_each_has)": "Zn at 2.25 Å (3 O), Zn at 2.53 Å (4 O), In at 2.59 Å (5 O)", "Bader_charge_e": -0.67}], "from_the_chosen_site_Å": 3.5, "film's_change": {"furthest_move": "O by 0.83 Å", "move_over_0.5_Å": "2 O", "bonds_broken": "1 Zn–O"}, "atoms_within_3.5_Å_xyz": "Cl 0.00 0.00 0.00; Zn 1.83 -1.12 -0.69; Zn 0.20 1.31 2.15; In -1.75 -1.90 0.10; O -1.44 2.02 1.15; O -1.17 1.34 -2.25; Zn 2.37 1.84 -0.40; O 2.46 0.40 -1.76; O -0.07 -3.04 0.47; Zn 0.87 -2.20 1.96; O 0.72 -0.47 2.97; O 2.14 1.60 1.57; O -3.11 -0.32 -0.15; O 2.57 -1.59 1.05; In -1.09 2.90 -0.92; O -1.81 -1.70 -2.10; In 0.81 1.28 -2.98; Zn -2.67 0.16 -2.09; O 1.30 -2.44 -2.02", "its_own_atoms'_wavenumbers_cm⁻¹": [304, 230, 188], "formation_energy_eV": {"r²SCAN": -0.37, "HSE06": -0.22, "DD-PBE0": -0.54, "HISS": -0.79, "HSE06, relaxed": -0.25}, "of_which_the_images'_correction_in_r²SCAN_eV": 0.12, "to_add_for_a_free_energy_eV": {"against": "1 bar of Cl₂", "100 °C": 0.36}}], "notes": ["Adding this defect and undoing it lowered the cell by 0.57 eV in r²SCAN, so the search began again from the lower cell, in which the chosen O may have moved, and all values are counted from that."], "note_on_the_runs": "A run of rough relaxations has up to four, with the time of all and the steps of the longest.", "run_times": ["rough r²SCAN relaxations of a search, in our DFT code, 46 runs (156 to 157 atoms): 58 to 2,397 s each on 4 vCPUs (AMD EPYC, Intel Xeon).", "relaxations with a learned potential, and not DFT, 3 runs (157 atoms): 6 to 10 s each on one shared H100.", "r²SCAN relaxation and single point, in our DFT code, 3 runs (156 to 157 atoms): 285 to 545 s each on 8 vCPUs (Intel Xeon).", "single points in HSE06, DD-PBE0, HISS, with the search for lower states, in our DFT code, 2 runs (156 to 157 atoms): 36 s each on one H100.", "HSE06 relaxation and single point, in our DFT code, 2 runs (156 to 157 atoms): 20 to 24 s each on one H100.", "r²SCAN force constants by finite differences, in our DFT code, 2 runs (156 to 157 atoms): 219 to 381 s each on 8 vCPUs (AMD EPYC, Intel Xeon).", "the molecule Cl₂ in each method, with its modes, in our DFT code (2 atoms): 147 s on 8 vCPUs (AMD EPYC).", "rough r²SCAN relaxations of a search, in our DFT code (156 atoms): 45 s on 8 vCPUs (AMD EPYC).", "single points in r²SCAN, HSE06, DD-PBE0, HISS, with the search for lower states, in our DFT code (156 atoms): 100 s on one H100.", "single points in HSE06, with the search for lower states, in our DFT code (156 atoms): 34 s on one H100.", "r²SCAN relaxation and single point, in our DFT code (156 atoms): 11 s on one H200."]}